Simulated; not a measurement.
{"formula": "ScV4Si3", "space_group": "Amm2", "property": "magnetic ground state among collinear orders", "method": {"name": "r²SCAN", "program": "dft", "known_error": "On metals of V to Ni other than oxides and halides in our tests, it told rightly whether a magnet has a net moment or is an antiferromagnet in 82 of 96, made strong magnets' net moments 14% too large on average, and gave moments to 13 of 22 that have no magnetic order. Its competing phases and elements may have used any of our builds. Put on one zero, their energies agreed within 0.13 meV per atom in nine of ten, but about one magnetic run in fifty ended in another state."}, "notes": ["The moments are spins alone, and a site's is that within a sphere whose radius is about 0.4 of its atom's shortest bond.", "A label such as V1 counts that element's sites, in the structure's order.", "Moments that are too large can reverse the polarisation's sign, as they do in iron.", "In our tests r²SCAN made most magnetic metals' net moments too large, a few by over half. A weak moment can be several times too large, and even a large one may not be real."], "caution": "Some of these results are doubtful; see the notes after them.", "structure": {"cell": {"a": 4.93, "b": 12.499, "c": 7.429}, "sites": [["Sc", "4d", 0, 0.1163, 0], ["V", "2a", 0, 0, 0.3706], ["V", "2b", 0.5, 0, 0.8391], ["V", "4e", 0.5, 0.1286, 0.2411], ["V", "8f", 0.2511, 0.1685, 0.6153], ["Si", "2a", 0, 0, 0.7046], ["Si", "2b", 0.5, 0, 0.5001], ["Si", "4d", 0, 0.198, 0.3192], ["Si", "4e", 0.5, 0.1964, 0.9155]], "relaxed_in": "r²SCAN", "starting_structure": "a calculated one from the Alexandria database"}, "values": {"magnetic_order": "ferrimagnetic", "kind_of_order_is_decided_in_this_method": false, "net_moment_μB_per_formula_unit": 0.13, "magnetisation_T": 0.013, "site_moments_μB": {"V1": 1.36, "V2": 1.22, "V3": -1.37, "V4": [0.7, -0.59]}, "spin_polarisation_at_fermi_level_percent": -15, "list_of_orders": [{"order": "the ground state's order (spins opposed in all of the V4–V4 pairs at 2.45 Å, half of the V2–V4 pairs at 2.93 Å, half of the V1–V4 pairs at 3.02 Å, half of the V3–V4 pairs at 3.05 Å and all of the V1–V3 pairs at 3.08 Å)", "energy_meV_per_magnetic_atom": -31}, {"order": "spins opposed in none of the V4–V4 pairs at 2.45 Å, all of the V2–V4 pairs at 2.93 Å, all of the V1–V4 pairs at 3.02 Å, none of the V3–V4 pairs at 3.05 Å and all of the V1–V3 pairs at 3.08 Å (0.2 to 1.4 μB on V)", "energy_meV_per_magnetic_atom": -31}, {"order": "spins opposed in all of the V1–V3 pairs at 3.08 Å (1.3 μB on only half of the V)", "energy_meV_per_magnetic_atom": -30}, {"order": "parallel spins (0.2 to 1.0 μB on V)", "energy_meV_per_magnetic_atom": 0}]}, "ground_state": {"method": "r²SCAN", "program": "dft", "energy_above_hull_meV_per_atom": 62}, "notes_on_the_results": {"notes": ["Another order lies about as low in the rougher runs, and the net moment is small, so the kind of order isn't decided.", "By their coarse meshes of k-points, the list's energies can be several meV off.", "The polarisation is averaged over about 0.1 eV, and is negative since it favours the minority spin.", "Spins are opposed in all of the V4–V4 pairs at 2.45 Å and in all at 2.48 Å.", "This is the lowest state found from 61 collinear starts. The list's distances and energies, per V, are from rougher runs with fewer k-points, on the structure relaxed from parallel spins. With the two compared states relaxed and with the full k-points, this state lies 35 meV per V below parallel spins. The list leaves out further states, from −18.3 up.", "In its magnetic order, a distortion shifts atoms by up to 0.02 Å, which is averaged out in the structure that is given."]}}